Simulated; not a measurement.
{"formula": "ErFeO3", "space_group": "Pnma", "property": "relaxed structure and ground state", "method": {"name": "PBE", "program": "our DFT code", "in_general": "The crystal is relaxed with density functional theory in our DFT code, a plane-wave PAW code, using PBE, a GGA functional, with spin. DFT starts from a learned potential's guess (PET-MAD or PET-OMat) where that lies near the starting structure, and from the starting structure too where the guess goes far. A few collinear magnetic orders are tried wherever a moment survives, and the relaxation keeps the starting symmetry unless such an order lowers it. All this is at 0 K, for perfectly ordered crystals, without zero-point energy, spin–orbit coupling, a Hubbard U or long-range dispersion forces.", "caveats": ["Holding 4f in the core can leave false steps in formation energy against La and Lu, which keep it in the valence. We haven't measured them in PBE. A frozen 4f shell overstates the lanthanides' contraction. In our r²SCAN tests against measured cells, insulators' volumes were typically 2% too large with Pr or Nd and 1 to 2% too small with Dy to Tm, against 0.5% too large with Y, La or Lu.", "Our PAW files hold the 4f electrons of Er in the core, as those of a trivalent ion, so its 4f moments and levels are left out unless a method treats that shell by name."]}, "notes": ["Er is calculated as trivalent, with its 4f electrons held in the core, so their moment and levels are left out. Its PAW file is pslibrary's, regenerated by Quantum ESPRESSO 7.5's atomic code with an added f projector that was set by agreement with VASP.", "Holding 4f in the core can leave false steps in formation energy against La and Lu, which keep it in the valence. We haven't measured them in PBE. A frozen 4f shell overstates the lanthanides' contraction. In our r²SCAN tests against measured cells, insulators' volumes were typically 2% too large with Pr or Nd and 1 to 2% too small with Dy to Tm, against 0.5% too large with Y, La or Lu."], "structure": {"cell": {"a": 5.629, "b": 7.614, "c": 5.239}, "sites": [["Er", "4c", 0.0747, 0.25, 0.4776], ["Fe", "4a", 0, 0, 0], ["O", "4c", 0.456, 0.25, 0.6199], ["O", "8d", 0.1924, 0.5609, 0.6915]], "relaxed_in": "PBE", "starting_structure": "a measured one from the Crystallography Open Database", "before_relaxation": {"space_group": "Pnma", "cell": {"a": 5.582, "b": 7.591, "c": 5.263}, "sites": [["Er", "4c", 0.0691, 0.25, 0.4815], ["Fe", "4a", 0, 0, 0], ["O", "4c", 0.4594, 0.25, 0.6137], ["O", "8d", 0.1941, 0.5573, 0.691]]}}, "values": {"volume_Å3_per_atom": 11.23, "density_g_per_cm3": 8.02, "formation_energy_eV_per_atom": -2.437, "band_gap_eV": 0.56, "least_direct_gap_eV": 0.56, "magnetic_order_without_4f_moments": "antiferromagnetic", "net_spin_moment_without_4f_moments_μB_per_formula_unit": 0.0, "largest_atomic_spin_moment_without_4f_moments_μB": 3.52}, "measured": ["Measured at an unlisted temperature: a = 5.582 Å, b = 7.591 Å and c = 5.263 Å (Marezio et al., Acta Crystallographica B 26, 2008, 1970; COD 2107087). The relaxed volume is 0.7% larger. In the measured cell, the relaxed fractional coordinates put every atom within 0.04 Å of its measured place."], "notes_on_the_results": {"notes": ["Relaxed ErFeO₃: space group Pnma, 20 atoms in the primitive cell, 11.23 Å³ per atom, 8.02 g/cm³", "Neighbours: Er has 8 O at 2.21 to 2.70 Å [1 more O at 3.20 Å]. Fe has 6 O (2 at 2.00, 2 at 2.02 and 2 at 2.05 Å) [FeO₆ octahedron]. O1 has 2 Fe at 2.02 Å and 2 Er at 2.21 and 2.27 Å. O2 has 2 Fe at 2.00 and 2.05 Å (143° apart) and 3 Er (1 at 2.26, 1 at 2.46 and 1 at 2.70 Å). The shortest Er–Fe distance is 3.06 Å, Er–Er 3.69 Å and Fe–Fe 3.81 Å.", "Formation energy: −2.437 eV per atom, from hcp Er (space group P6_3/mmc), ferromagnetic bcc Fe (space group Im-3m) and O₂ molecules.", "Magnetism: antiferromagnetic, with no net moment. Spins are opposed in all of the Fe–Fe pairs at 3.81 Å and in all at 3.84 Å. The spins form alternating (110) layers, 2.3 Å apart. The pairs that O bridges at over 140° are Fe–O–Fe at 3.81 Å (141°) and 3.84 Å (143°), all opposed. The moments within atomic spheres, whose radii are about 0.4 of each atom's shortest bond and so grow with it, are Fe ±3.52 μB. Er's 4f moment is left out, since its 4f electrons are held in the core.", "This is the lowest state found from 30 collinear starts. On one structure close to the final one, rougher runs with fewer k-points give the states these energies in meV per Fe, by the share of Fe–Fe pairs that are opposed: this order (all at 3.81 Å and all at 3.84 Å), −245; none at 3.81 Å and all at 3.84 Å, −154; half at 3.81 Å and half at 3.84 Å, −90; none at 3.81 Å and half at 3.84 Å, −67; parallel, 0. With each relaxed and with the full k-points, this state lies 182 meV per Fe below parallel spins. The list leaves out further states, from −55 up. In the list, the states at −154, −67 and 0 are metals.", "Band gap (PBE): 0.56 eV, direct, at the zone-boundary point k = (0, 0.5, 0.5). Here k is in the reciprocal axes of the conventional cell."]}, "run_times": {"this_calculation": ["The learned potential PET-OMat, first guess at the structure, which DFT may not use (20 atoms): 5 s on 4 vCPUs (AMD EPYC).", "Our DFT code, PBE single point, 22 runs (20 atoms): from 5 s (90 k-points, light settings) to 49 s (90 k-points, spin-polarised, light settings) on 4 vCPUs, summing to 9.4 min.", "Our DFT code, PBE single point, 19 runs (spin-polarised): from 10 s (20 atoms, 90 k-points, light settings) to 38 s (20 atoms, 420 k-points) on 16 vCPUs, summing to 6.5 min.", "Our DFT code, PBE relaxation, 5 runs (20 atoms, spin-polarised): from 90 s (420 k-points, 6 steps) to 2.8 min (180 k-points, 16 steps) on 16 vCPUs (AMD EPYC), summing to 11 min.", "Our DFT code, PBE single point with band energies, 2 runs (20 atoms, 180 k-points, spin-polarised): 26 s (bands at 29 k-points) and 29 s (bands at 166 k-points) on 16 vCPUs (AMD EPYC).", "Together these used 5.4 vCPU-hours."]}}